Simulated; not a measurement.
{"formula": "BiInSe3", "space_group": "R3m", "property": "point defect", "of": {"defect": "interstitial H"}, "method": {"name": "HSE06 supercell at one k-point, with the atoms held where r²SCAN+rVV10 left them after a search in PBEsol, and corrected for its size", "program": "VASP 6.6.1, with our DFT code for the band gap and the permittivities, and pydefect 0.10.1 for the correction", "known_error": "Hydrogen's levels were 0.09 eV from measured ones on average in eight semiconductors."}, "notes": ["Charges from +1 to −1 were calculated, in a supercell of 50 atoms whose images lie 10.7 Å apart. There, at one mean-value k-point, away from Γ, VASP relaxed eleven defect structures with PBEsol, and then, with r²SCAN+rVV10, the best at each charge that the defect held. A relaxation stops, often at its first step in the second functional, once it is predicted to gain under 4 meV more in the first or 8 meV in the second, and that gain is counted. One that runs out of steps may have up to 50 meV left. The size correction (after Kumagai and Oba) uses a static permittivity of 13 to 53 by axis.", "Only its likeliest places were calculated, so a lower one may have been missed. Only the nearest neighbours are listed, so longer bonds may be left out.", "A shallow level's depth isn't the hybrid's own, since the model takes its mass and permittivity from the study in r²SCAN.", "The remaining notes are on the crystal's structure and ground state.", "The ground state's two gaps alone don't show whether spin–orbit coupling has inverted the bands.", "Without spin–orbit coupling, the gap in r²SCAN+rVV10 of a compound of Pb, Bi or Po can be far wider than the real one, as it is in PbTe and Bi₂Te₃.", "With spin–orbit coupling a gap in r²SCAN+rVV10 is usually too narrow, unless the bands are inverted, so it needn't be nearer the real one than the gap without."], "structure": {"cell": {"a": 4.046, "c": 28.743}, "sites": [["Bi", "3a", 0, 0, 0], ["In", "3a", 0, 0, 0.2021], ["Se", "3a", 0, 0, 0.3886], ["Se", "3a", 0, 0, 0.5968], ["Se", "3a", 0, 0, 0.8232]], "relaxed_in": "r²SCAN+rVV10", "starting_structure": "a calculated one from the Materials Project"}, "values": {"host_band_gap_eV": 1.22, "stable_charges": [1, 0], "transition_levels": [{"charges": "+1/0", "above_valence_band_eV": 1.22, "below_conduction_band_eV": 0.0, "kind": "shallow donor"}]}, "ground_state": {"method": "r²SCAN+rVV10", "program": "our DFT code", "energy_above_hull_meV_per_atom": 4, "magnetic_order": "none"}, "notes_on_the_results": {"notes": ["VASP then ran HSE06 on three of the defect's structures and on the perfect cell, with the atoms held. Those are the states that were stable in r²SCAN or might become so, and the hybrid hasn't tested any other charge. The valence-band top is the perfect cell's highest level, moved by r²SCAN's step from its k-point to the true top, and the gap of 1.2 eV is HSE06's by our DFT code. These values leave out spin–orbit coupling, which narrows the ground state's gap by 0.51 eV.", "As the Fermi level rises through the gap, the defect's charge goes from +1 to 0. (+1/0) is shallow: no deeper state of its electron was found, and a hydrogen-like model with a calculated band mass of 0.2 free-electron masses binds it by under 0.01 eV. No negative state was found to be stable in the gap (though the crossing (+1/−1) lies only 0.26 eV inside the conduction band).", "Counting from the valence-band top, the study from r²SCAN+rVV10's energies, in the same gap, has (+1/0) shallow, under 0.01 eV from the conduction-band bottom by a hydrogen-like model.", "At a charge of +1, it has 1 Se at 1.49 Å."]}, "run_times": {"this_property": ["Our DFT code, r²SCAN single point, 2 runs (5 atoms): 8 s (100 k-points) and 16 s (392 k-points) on 4 vCPUs (AMD EPYC).", "Our DFT code, r²SCAN single point with band energies, 3 runs (5 atoms): from 7 s (144 k-points, bands at 4 k-points) to 13 s (100 k-points, bands at 33 k-points) on 4 vCPUs (AMD EPYC), summing to 32 s.", "Our DFT code, HSE06 single point with band energies (5 atoms, 121 k-points, bands at 7 k-points): 2.3 min on 16 vCPUs (AMD EPYC).", "Our DFT code, r²SCAN DFPT Γ-point phonons, permittivity and Born charges with their ground state (5 atoms, 200 k-points, further k-points of its own for the field's response): 36 s on 16 vCPUs (AMD EPYC).", "pydefect, finite-size charge corrections, 13 runs: 1 to 3 s each on 4 vCPUs (AMD EPYC), summing to 27 s.", "Its runs, timed or not, include those on the perfect crystal, and the semilocal search for the defect's structures."]}}